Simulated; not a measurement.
{"material": "amorphous Sc₀.₇Si₀.₃O₁.₄₁N₀.₁₆ on GaN", "family": "amorphous insulators on GaN and silicon carbide", "design": {"channel": "GaN", "host": "Sc", "guest": "Si", "share": 0.3, "nitrogen": 0.1}, "what": "one periodic stack of amorphous Sc₀.₇Si₀.₃O₁.₄₁N₀.₁₆ and GaN(0001), with two interfaces", "formula": "Ga120Sc32H18N128O73Si14", "method": "Quenched from the melt with the learned potential PET-MAD, and partly relaxed in r²SCAN with the channel's inner planes held. The barriers use this stack's line-up, HSE06 edges for the channel, and dielectric-dependent PBE0 edges for the vibrating glass. The channel is two mirrored halves, whose backs are capped with hydrogen and face each other across a gap.", "check_against_measurements": {"summary": "Barriers for holes were compared with 18 photoemission values from three groups, mostly of simple oxides on GaN. A change of insulator within one group's values was 0.63 eV off, against 1.03 eV for predicting no change, but among the metal oxides alone it was hardly better than predicting no change. Barriers for electrons failed the same check (1.6 eV off, no better than no change), and oxynitrides, the interface's own dipole and the other properties are unchecked.", "properties": {"barrier for holes": {"bar": "missed, with an error in a change of 0.63 eV, where 0.5 was allowed and predicting no change gives 1.03", "least_change_taken_as_resolved": "0.65 eV"}}, "failed": {"barrier for electrons": "an error in a change of 1.63 eV, against a bar of 0.50 and 1.60 for predicting no change"}}, "known_limit": "Against 12 measured cases on GaN and SiC, ten of this method's conduction edges were within about 0.8 eV, as often high as low. MgO's was about 3 eV too low, and that of an oxide of Al and Ti 1.5 eV too high. So a change in the barrier for electrons between insulators was no better than predicting none.", "caveats": ["By our own rule, a cell is partly crystallised if its cations' strongest Bragg peak is over half a perfect crystal's. Glassy ones have 0.15 to 0.4 of it, and some lie between.", "The hybrid's gaps of these glasses can miss those of real films by about 2 eV either way. Silica's is 9.9 eV against a measured 8.9 (Afanas'ev and Stesmans, 2000), and MgO's barriers on GaN are 2.3 eV for holes and 0.1 for electrons, against a measured 1.2 and 2.8 (Supardan and colleagues, 2019)."], "quench_ps": 13.8, "partly_crystallised": false, "strongest_bragg_peak_of_the_cations": 0.263, "barriers_ev": {"electrons": 2.504, "holes": 0.232}, "r2scan_gap_at_one_k_point_ev": 1.377, "largest_force_left_ev_angstrom": 0.309, "structure_from_learned_potential": {"lattice_angstrom": [[9.567, 5.524, 0.0], [-9.567, 5.524, 0.0], [0.0, 0.0, 46.225]], "sites_fractional": [["Ga", 0.9995, 0.5013, 0.6069], ["Ga", 0.166, 0.8344, 0.6082], ["Ga", 0.9943, 0.9972, 0.6056], ["Ga", 0.1597, 0.3329, 0.6047], ["Ga", 0.3326, 0.6664, 0.6075], ["Ga", 0.3284, 0.163, 0.6076], ["Ga", 0.4985, 0.5002, 0.6084], ["Ga", 0.6689, 0.8341, 0.609], ["Ga", 0.4994, 0.9979, 0.6085], ["Ga", 0.6589, 0.3237, 0.6082], ["Ga", 0.8338, 0.6713, 0.6042], ["Ga", 0.8294, 0.1684, 0.6046], ["N", 0.1661, 0.6684, 0.5935], ["N", 0.3339, 0.9997, 0.5938], ["N", 0.162, 0.1648, 0.5931], ["N", 0.3315, 0.4995, 0.5933], ["N", 0.5016, 0.8323, 0.5944], ["N", 0.4964, 0.3315, 0.5945], ["N", 0.6633, 0.6657, 0.5933], ["N", 0.8299, 0.9995, 0.5926], ["N", 0.6602, 0.163, 0.5924], ["N", 0.8277, 0.4974, 0.5945], ["N", 0.0025, 0.8355, 0.5923], ["N", 0.996, 0.3356, 0.5917], ["Ga", 0.1669, 0.6672, 0.5511], ["Ga", 0.3338, 1.0, 0.5514], ["Ga", 0.1664, 0.1662, 0.5507], ["Ga", 0.3338, 0.5005, 0.5509], ["Ga", 0.5008, 0.8336, 0.5516], ["Ga", 0.4997, 0.3333, 0.5515], ["Ga", 0.6654, 0.6666, 0.5509], ["Ga", 0.8324, 0.9992, 0.5505], ["Ga", 0.665, 0.166, 0.5505], ["Ga", 0.8323, 0.4989, 0.5512], ["Ga", 0.0014, 0.834, 0.5503], ["Ga", 0.9996, 0.3339, 0.55], ["N", 0.0, 0.5, 0.5369], ["N", 0.1667, 0.8333, 0.5369], ["N", 0.0, 0.0, 0.5369], ["N", 0.1667, 0.3333, 0.5369], ["N", 0.3333, 0.6667, 0.5369], ["N", 0.3333, 0.1667, 0.5369], ["N", 0.5, 0.5, 0.5369], ["N", 0.6667, 0.8333, 0.5369], ["N", 0.5, 0.0, 0.5369], ["N", 0.6667, 0.3333, 0.5369], ["N", 0.8333, 0.6667, 0.5369], ["N", 0.8333, 0.1667, 0.5369], ["Ga", 0.0, 0.5, 0.4946], ["Ga", 0.1667, 0.8333, 0.4946], ["Ga", 0.0, 0.0, 0.4946], ["Ga", 0.1667, 0.3333, 0.4946], ["Ga", 0.3333, 0.6667, 0.4946], ["Ga", 0.3333, 0.1667, 0.4946], ["Ga", 0.5, 0.5, 0.4946], ["Ga", 0.6667, 0.8333, 0.4946], ["Ga", 0.5, 0.0, 0.4946], ["Ga", 0.6667, 0.3333, 0.4946], ["Ga", 0.8333, 0.6667, 0.4946], ["Ga", 0.8333, 0.1667, 0.4946], ["N", 0.1667, 0.6667, 0.4808], ["N", 0.3333, 1.0, 0.4808], ["N", 0.1667, 0.1667, 0.4808], ["N", 0.3333, 0.5, 0.4808], ["N", 0.5, 0.8333, 0.4808], ["N", 0.5, 0.3333, 0.4808], ["N", 0.6667, 0.6667, 0.4808], ["N", 0.8333, 1.0, 0.4808], ["N", 0.6667, 0.1667, 0.4808], ["N", 0.8333, 0.5, 0.4808], ["N", 0.0, 0.8333, 0.4808], ["N", 1.0, 0.3333, 0.4808], ["Ga", 0.1667, 0.6667, 0.4384], ["Ga", 0.3333, 1.0, 0.4384], ["Ga", 0.1667, 0.1667, 0.4384], ["Ga", 0.3333, 0.5, 0.4384], ["Ga", 0.5, 0.8333, 0.4384], ["Ga", 0.5, 0.3333, 0.4384], ["Ga", 0.6667, 0.6667, 0.4384], ["Ga", 0.8333, 1.0, 0.4384], ["Ga", 0.6667, 0.1667, 0.4384], ["Ga", 0.8333, 0.5, 0.4384], ["Ga", 0.0, 0.8333, 0.4384], ["Ga", 1.0, 0.3333, 0.4384], ["N", 0.0, 0.5, 0.4246], ["N", 0.1667, 0.8333, 0.4246], ["N", 0.0, 0.0, 0.4246], ["N", 0.1667, 0.3333, 0.4246], ["N", 0.3333, 0.6667, 0.4246], ["N", 0.3333, 0.1667, 0.4246], ["N", 0.5, 0.5, 0.4246], ["N", 0.6667, 0.8333, 0.4246], ["N", 0.5, 0.0, 0.4246], ["N", 0.6667, 0.3333, 0.4246], ["N", 0.8333, 0.6667, 0.4246], ["N", 0.8333, 0.1667, 0.4246], ["Ga", 0.0, 0.5, 0.3822], ["Ga", 0.1667, 0.8333, 0.3822], ["Ga", 0.0, 0.0, 0.3822], ["Ga", 0.1667, 0.3333, 0.3822], ["Ga", 0.3333, 0.6667, 0.3822], ["Ga", 0.3333, 0.1667, 0.3822], ["Ga", 0.5, 0.5, 0.3822], ["Ga", 0.6667, 0.8333, 0.3822], ["Ga", 0.5, 0.0, 0.3822], ["Ga", 0.6667, 0.3333, 0.3822], ["Ga", 0.8333, 0.6667, 0.3822], ["Ga", 0.8333, 0.1667, 0.3822], ["N", 0.1667, 0.6667, 0.3684], ["N", 0.3333, 1.0, 0.3684], ["N", 0.1667, 0.1667, 0.3684], ["N", 0.3333, 0.5, 0.3684], ["N", 0.5, 0.8333, 0.3684], ["N", 0.5, 0.3333, 0.3684], ["N", 0.6667, 0.6667, 0.3684], ["N", 0.8333, 1.0, 0.3684], ["N", 0.6667, 0.1667, 0.3684], ["N", 0.8333, 0.5, 0.3684], ["N", 0.0, 0.8333, 0.3684], ["N", 1.0, 0.3333, 0.3684], ["H", 0.3333, 1.0, 0.3463], ["H", 0.1667, 0.1667, 0.3463], ["H", 0.3333, 0.5, 0.3463], ["H", 0.5, 0.8333, 0.3463], ["H", 0.6667, 0.6667, 0.3463], ["H", 0.6667, 0.1667, 0.3463], ["H", 0.8333, 0.5, 0.3463], ["H", 0.0, 0.8333, 0.3463], ["H", 1.0, 0.3333, 0.3463], ["Ga", 0.9988, 0.4978, 0.0015], ["Ga", 0.1592, 0.8236, 0.9985], ["Ga", 0.004, 0.0048, 0.9997], ["Ga", 0.1735, 0.3367, 0.9995], ["Ga", 0.3368, 0.6666, 0.0034], ["Ga", 0.3336, 0.1648, 0.0013], ["Ga", 0.5007, 0.5, 0.9972], ["Ga", 0.6692, 0.837, 0.0031], ["Ga", 0.4983, 0.9961, 0.0001], ["Ga", 0.6673, 0.3327, 0.0042], ["Ga", 0.8341, 0.6646, 0.9971], ["Ga", 0.835, 0.167, 0.0012], ["N", 0.1664, 0.6624, 0.0142], ["N", 0.3294, 0.9922, 0.0127], ["N", 0.1695, 0.1693, 0.0145], ["N", 0.3386, 0.5004, 0.0145], ["N", 0.5022, 0.836, 0.0157], ["N", 0.5001, 0.3349, 0.0138], ["N", 0.668, 0.6665, 0.0125], ["N", 0.8367, 0.0028, 0.0144], ["N", 0.6646, 0.1611, 0.0144], ["N", 0.8353, 0.5016, 0.0151], ["N", 0.9984, 0.8339, 0.0127], ["N", 0.0034, 0.3332, 0.0134], ["Ga", 0.1665, 0.6665, 0.0566], ["Ga", 0.3325, 0.9983, 0.0558], ["Ga", 0.1667, 0.167, 0.0563], ["Ga", 0.3345, 0.4993, 0.0564], ["Ga", 0.5005, 0.8343, 0.0573], ["Ga", 0.4993, 0.3343, 0.0563], ["Ga", 0.6669, 0.6654, 0.0555], ["Ga", 0.8346, 0.0007, 0.0567], ["Ga", 0.6662, 0.165, 0.0568], ["Ga", 0.8343, 0.5015, 0.0568], ["Ga", 0.9995, 0.8333, 0.0553], ["Ga", 0.0012, 0.3336, 0.0562], ["N", 0.0, 0.5, 0.07], ["N", 0.1667, 0.8333, 0.07], ["N", 0.0, 0.0, 0.07], ["N", 0.1667, 0.3333, 0.07], ["N", 0.3333, 0.6667, 0.07], ["N", 0.3333, 0.1667, 0.07], ["N", 0.5, 0.5, 0.07], ["N", 0.6667, 0.8333, 0.07], ["N", 0.5, 0.0, 0.07], ["N", 0.6667, 0.3333, 0.07], ["N", 0.8333, 0.6667, 0.07], ["N", 0.8333, 0.1667, 0.07], ["Ga", 0.0, 0.5, 0.1124], ["Ga", 0.1667, 0.8333, 0.1124], ["Ga", 0.0, 0.0, 0.1124], ["Ga", 0.1667, 0.3333, 0.1124], ["Ga", 0.3333, 0.6667, 0.1124], ["Ga", 0.3333, 0.1667, 0.1124], ["Ga", 0.5, 0.5, 0.1124], ["Ga", 0.6667, 0.8333, 0.1124], ["Ga", 0.5, 0.0, 0.1124], ["Ga", 0.6667, 0.3333, 0.1124], ["Ga", 0.8333, 0.6667, 0.1124], ["Ga", 0.8333, 0.1667, 0.1124], ["N", 0.1667, 0.6667, 0.1262], ["N", 0.3333, 1.0, 0.1262], ["N", 0.1667, 0.1667, 0.1262], ["N", 0.3333, 0.5, 0.1262], ["N", 0.5, 0.8333, 0.1262], ["N", 0.5, 0.3333, 0.1262], ["N", 0.6667, 0.6667, 0.1262], ["N", 0.8333, 1.0, 0.1262], ["N", 0.6667, 0.1667, 0.1262], ["N", 0.8333, 0.5, 0.1262], ["N", 0.0, 0.8333, 0.1262], ["N", 1.0, 0.3333, 0.1262], ["Ga", 0.1667, 0.6667, 0.1686], ["Ga", 0.3333, 1.0, 0.1686], ["Ga", 0.1667, 0.1667, 0.1686], ["Ga", 0.3333, 0.5, 0.1686], ["Ga", 0.5, 0.8333, 0.1686], ["Ga", 0.5, 0.3333, 0.1686], ["Ga", 0.6667, 0.6667, 0.1686], ["Ga", 0.8333, 1.0, 0.1686], ["Ga", 0.6667, 0.1667, 0.1686], ["Ga", 0.8333, 0.5, 0.1686], ["Ga", 0.0, 0.8333, 0.1686], ["Ga", 1.0, 0.3333, 0.1686], ["N", 0.0, 0.5, 0.1824], ["N", 0.1667, 0.8333, 0.1824], ["N", 0.0, 0.0, 0.1824], ["N", 0.1667, 0.3333, 0.1824], ["N", 0.3333, 0.6667, 0.1824], ["N", 0.3333, 0.1667, 0.1824], ["N", 0.5, 0.5, 0.1824], ["N", 0.6667, 0.8333, 0.1824], ["N", 0.5, 0.0, 0.1824], ["N", 0.6667, 0.3333, 0.1824], ["N", 0.8333, 0.6667, 0.1824], ["N", 0.8333, 0.1667, 0.1824], ["Ga", 0.0, 0.5, 0.2247], ["Ga", 0.1667, 0.8333, 0.2247], ["Ga", 0.0, 0.0, 0.2247], ["Ga", 0.1667, 0.3333, 0.2247], ["Ga", 0.3333, 0.6667, 0.2247], ["Ga", 0.3333, 0.1667, 0.2247], ["Ga", 0.5, 0.5, 0.2247], ["Ga", 0.6667, 0.8333, 0.2247], ["Ga", 0.5, 0.0, 0.2247], ["Ga", 0.6667, 0.3333, 0.2247], ["Ga", 0.8333, 0.6667, 0.2247], ["Ga", 0.8333, 0.1667, 0.2247], ["N", 0.1667, 0.6667, 0.2386], ["N", 0.3333, 1.0, 0.2386], ["N", 0.1667, 0.1667, 0.2386], ["N", 0.3333, 0.5, 0.2386], ["N", 0.5, 0.8333, 0.2386], ["N", 0.5, 0.3333, 0.2386], ["N", 0.6667, 0.6667, 0.2386], ["N", 0.8333, 1.0, 0.2386], ["N", 0.6667, 0.1667, 0.2386], ["N", 0.8333, 0.5, 0.2386], ["N", 0.0, 0.8333, 0.2386], ["N", 1.0, 0.3333, 0.2386], ["H", 0.3333, 1.0, 0.2607], ["H", 0.1667, 0.1667, 0.2607], ["H", 0.3333, 0.5, 0.2607], ["H", 0.5, 0.8333, 0.2607], ["H", 0.6667, 0.6667, 0.2607], ["H", 0.6667, 0.1667, 0.2607], ["H", 0.8333, 0.5, 0.2607], ["H", 0.0, 0.8333, 0.2607], ["H", 1.0, 0.3333, 0.2607], ["Sc", 0.1838, 0.1876, 0.9375], ["Sc", 0.6007, 0.9355, 0.8088], ["O", 0.3042, 0.9799, 0.6993], ["O", 0.9618, 0.8801, 0.6919], ["O", 0.3085, 0.1325, 0.8612], ["O", 0.8163, 0.8651, 0.7391], ["O", 0.8086, 0.6518, 0.8121], ["O", 0.7043, 0.0585, 0.7758], ["O", 0.4856, 0.962, 0.9574], ["O", 0.0257, 0.1661, 0.9103], ["Sc", 0.191, 0.6195, 0.8176], ["Sc", 0.3628, 0.767, 0.8839], ["O", 0.1295, 0.7331, 0.7964], ["Si", 0.9789, 0.6406, 0.9439], ["O", 0.8111, 0.4917, 0.7017], ["O", 0.489, 0.0461, 0.8153], ["Sc", 0.6736, 0.8513, 0.8823], ["O", 0.2111, 0.3636, 0.9604], ["O", 0.2994, 0.1596, 0.6473], ["O", 0.9441, 0.9339, 0.8121], ["O", 0.9555, 0.2081, 0.7506], ["Sc", 0.3172, 0.9177, 0.788], ["N", 0.831, 0.6396, 0.9563], ["N", 0.6767, 0.5739, 0.9022], ["O", 0.7222, 0.5117, 0.7632], ["O", 0.0926, 0.0204, 0.7403], ["O", 0.5311, 0.5585, 0.7253], ["Sc", 0.3294, 0.8337, 0.6703], ["O", 0.389, 0.7682, 0.8056], ["O", 0.6649, 0.8658, 0.9625], ["O", 0.7656, 0.3206, 0.9162], ["Sc", 0.6325, 0.4666, 0.7999], ["O", 0.9967, 0.5113, 0.6472], ["O", 0.6969, 0.3133, 0.8039], ["O", 0.7279, 0.1237, 0.8369], ["O", 0.6185, 0.2567, 0.8584], ["O", 0.4812, 0.4949, 0.6485], ["Sc", 0.4745, 0.6138, 0.8226], ["O", 0.471, 0.7815, 0.7017], ["N", 0.9903, 0.6273, 0.9075], ["Si", 0.6255, 0.1868, 0.8273], ["Sc", 0.7374, 0.601, 0.7255], ["O", 0.681, 0.3167, 0.9648], ["O", 0.2608, 0.3669, 0.9024], ["O", 0.2704, 0.4863, 0.8273], ["O", 0.8236, 0.1703, 0.644], ["Si", 0.0832, 0.5565, 0.8914], ["O", 0.7882, 0.7912, 0.8566], ["O", 0.838, 0.1944, 0.9599], ["Sc", 0.791, 0.2287, 0.8786], ["O", 0.1365, 0.1791, 0.6909], ["O", 0.7176, 0.6919, 0.6879], ["O", 0.5162, 0.5117, 0.9564], ["Sc", 0.1226, 0.0603, 0.8317], ["N", 0.1976, 0.6709, 0.7033], ["O", 0.1674, 0.6476, 0.8614], ["Si", 0.8165, 0.3223, 0.9485], ["O", 0.372, 0.8645, 0.7439], ["Si", 0.4134, 0.0187, 0.7265], ["Sc", 0.8807, 0.7319, 0.8876], ["Sc", 0.4811, 0.3235, 0.8692], ["O", 0.5227, 0.4663, 0.8379], ["O", 0.482, 0.256, 0.911], ["Sc", 0.1652, 0.0025, 0.6735], ["O", 0.9646, 0.973, 0.6466], ["O", 0.6649, 0.7899, 0.8093], ["O", 0.382, 0.6875, 0.9646], ["Sc", 0.8733, 0.2846, 0.7801], ["Si", 0.1383, 0.3244, 0.8226], ["O", 0.3027, 0.47, 0.6923], ["Si", 0.3393, 0.7199, 0.7245], ["Si", 0.9629, 0.8744, 0.7291], ["O", 0.8279, 0.8594, 0.9129], ["O", 0.3264, 0.6711, 0.6476], ["Si", 0.4155, 0.5096, 0.7507], ["O", 0.7413, 0.049, 0.8979], ["O", 0.5065, 0.7748, 0.8562], ["Sc", 0.8598, 0.0381, 0.9324], ["Sc", 0.336, 0.5254, 0.9322], ["O", 0.1828, 0.8579, 0.6482], ["O", 0.0088, 0.0513, 0.9614], ["Sc", 0.1222, 0.301, 0.7226], ["Sc", 0.6656, 0.1335, 0.673], ["Sc", 0.3013, 0.3302, 0.665], ["O", 0.9555, 0.4772, 0.7622], ["O", 0.8036, 0.0798, 0.696], ["Sc", 0.1586, 0.5097, 0.6712], ["O", 0.0211, 0.3828, 0.7016], ["N", 0.9586, 0.724, 0.7382], ["Sc", 0.9567, 0.1445, 0.6676], ["O", 0.294, 0.3438, 0.7477], ["N", 0.512, 0.7626, 0.9156], ["Si", 0.102, 0.2932, 0.8857], ["O", 0.3399, 0.938, 0.8919], ["O", 0.5059, 0.9907, 0.6491], ["N", 0.0078, 0.3805, 0.886], ["O", 0.0811, 0.8957, 0.8669], ["Sc", 0.8198, 0.5004, 0.6603], ["O", 0.0267, 0.3705, 0.8102], ["O", 0.2089, 0.04, 0.9146], ["O", 0.173, 0.2289, 0.8012], ["Sc", 0.3945, 0.0738, 0.9312], ["Sc", 0.5153, 0.6416, 0.6814], ["Si", 0.5083, 0.8272, 0.9482], ["Sc", 0.9344, 0.6407, 0.7777], ["Sc", 0.234, 0.144, 0.7676], ["O", 0.2276, 0.6055, 0.9111], ["Sc", 0.9965, 0.5471, 0.7211], ["O", 0.6703, 0.3116, 0.6488], ["O", 0.2294, 0.0246, 0.8009], ["O", 0.1185, 0.7583, 0.9608], ["Si", 0.8072, 0.7954, 0.8212], ["Si", 0.2301, 0.9937, 0.882], ["O", 0.1381, 0.3291, 0.645], ["Sc", 0.6361, 0.4209, 0.9297], ["O", 0.5684, 0.0931, 0.7131], ["O", 0.3305, 0.1551, 0.962], ["N", 0.0975, 0.2265, 0.8531], ["O", 0.3814, 0.0888, 0.7542], ["Sc", 0.7832, 0.0279, 0.7382], ["O", 0.3378, 0.6058, 0.7481], ["O", 0.8548, 0.693, 0.6448], ["O", 0.9576, 0.4765, 0.9591], ["Sc", 0.6852, 0.6922, 0.9364], ["O", 0.4835, 0.5253, 0.783], ["O", 0.6952, 0.8199, 0.6488], ["Si", 0.8301, 0.8081, 0.664]]}, "structure_after_r2scan": {"lattice_angstrom": [[9.567, 5.524, 0.0], [-9.567, 5.524, 0.0], [0.0, 0.0, 46.225]], "sites_fractional": [["Ga", 0.0011, 0.502, 0.6073], ["Ga", 0.1673, 0.8355, 0.6082], ["Ga", 0.9972, 0.9994, 0.6059], ["Ga", 0.1632, 0.3344, 0.6046], ["Ga", 0.3336, 0.668, 0.607], ["Ga", 0.3305, 0.1642, 0.6075], ["Ga", 0.5009, 0.5015, 0.6082], ["Ga", 0.6712, 0.8352, 0.6094], ["Ga", 0.5007, 0.9994, 0.6083], ["Ga", 0.6631, 0.3283, 0.6086], ["Ga", 0.8372, 0.6741, 0.6045], ["Ga", 0.8312, 0.169, 0.6039], ["N", 0.1667, 0.6694, 0.5933], ["N", 0.3352, 0.0005, 0.5936], ["N", 0.1644, 0.1664, 0.5928], ["N", 0.334, 0.5015, 0.5931], ["N", 0.5043, 0.834, 0.5944], ["N", 0.499, 0.3327, 0.5943], ["N", 0.6664, 0.668, 0.5933], ["N", 0.8314, 0.9998, 0.5925], ["N", 0.6619, 0.1657, 0.5925], ["N", 0.8308, 0.5004, 0.5943], ["N", 0.0048, 0.8379, 0.5921], ["N", 0.9986, 0.337, 0.5917], ["Ga", 0.1667, 0.6674, 0.5512], ["Ga", 0.3338, 0.0, 0.5514], ["Ga", 0.1665, 0.1663, 0.5507], ["Ga", 0.334, 0.5008, 0.551], ["Ga", 0.5013, 0.8339, 0.5517], ["Ga", 0.5, 0.3333, 0.5517], ["Ga", 0.6658, 0.667, 0.5511], ["Ga", 0.8325, 0.999, 0.5507], ["Ga", 0.6649, 0.1664, 0.5507], ["Ga", 0.8327, 0.4993, 0.5514], ["Ga", 0.0018, 0.8345, 0.5504], ["Ga", 0.0001, 0.3344, 0.5501], ["N", 0.0, 0.5, 0.5369], ["N", 0.1667, 0.8333, 0.5369], ["N", 0.0, 0.0, 0.5369], ["N", 0.1667, 0.3333, 0.5369], ["N", 0.3333, 0.6667, 0.5369], ["N", 0.3333, 0.1667, 0.5369], ["N", 0.5, 0.5, 0.5369], ["N", 0.6667, 0.8333, 0.5369], ["N", 0.5, 0.0, 0.5369], ["N", 0.6667, 0.3333, 0.5369], ["N", 0.8333, 0.6667, 0.5369], ["N", 0.8333, 0.1667, 0.5369], ["Ga", 0.0, 0.5, 0.4946], ["Ga", 0.1667, 0.8333, 0.4946], ["Ga", 0.0, 0.0, 0.4946], ["Ga", 0.1667, 0.3333, 0.4946], ["Ga", 0.3333, 0.6667, 0.4946], ["Ga", 0.3333, 0.1667, 0.4946], ["Ga", 0.5, 0.5, 0.4946], ["Ga", 0.6667, 0.8333, 0.4946], ["Ga", 0.5, 0.0, 0.4946], ["Ga", 0.6667, 0.3333, 0.4946], ["Ga", 0.8333, 0.6667, 0.4946], ["Ga", 0.8333, 0.1667, 0.4946], ["N", 0.1667, 0.6667, 0.4808], ["N", 0.3333, 1.0, 0.4808], ["N", 0.1667, 0.1667, 0.4808], ["N", 0.3333, 0.5, 0.4808], ["N", 0.5, 0.8333, 0.4808], ["N", 0.5, 0.3333, 0.4808], ["N", 0.6667, 0.6667, 0.4808], ["N", 0.8333, 1.0, 0.4808], ["N", 0.6667, 0.1667, 0.4808], ["N", 0.8333, 0.5, 0.4808], ["N", 0.0, 0.8333, 0.4808], ["N", 1.0, 0.3333, 0.4808], ["Ga", 0.1667, 0.6667, 0.4384], ["Ga", 0.3333, 1.0, 0.4384], ["Ga", 0.1667, 0.1667, 0.4384], ["Ga", 0.3333, 0.5, 0.4384], ["Ga", 0.5, 0.8333, 0.4384], ["Ga", 0.5, 0.3333, 0.4384], ["Ga", 0.6667, 0.6667, 0.4384], ["Ga", 0.8333, 1.0, 0.4384], ["Ga", 0.6667, 0.1667, 0.4384], ["Ga", 0.8333, 0.5, 0.4384], ["Ga", 0.0, 0.8333, 0.4384], ["Ga", 1.0, 0.3333, 0.4384], ["N", 0.0, 0.5, 0.4246], ["N", 0.1667, 0.8333, 0.4246], ["N", 0.0, 0.0, 0.4246], ["N", 0.1667, 0.3333, 0.4246], ["N", 0.3333, 0.6667, 0.4246], ["N", 0.3333, 0.1667, 0.4246], ["N", 0.5, 0.5, 0.4246], ["N", 0.6667, 0.8333, 0.4246], ["N", 0.5, 0.0, 0.4246], ["N", 0.6667, 0.3333, 0.4246], ["N", 0.8333, 0.6667, 0.4246], ["N", 0.8333, 0.1667, 0.4246], ["Ga", 0.0, 0.5, 0.3822], ["Ga", 0.1667, 0.8333, 0.3822], ["Ga", 0.0, 0.0, 0.3822], ["Ga", 0.1667, 0.3333, 0.3822], ["Ga", 0.3333, 0.6667, 0.3822], ["Ga", 0.3333, 0.1667, 0.3822], ["Ga", 0.5, 0.5, 0.3822], ["Ga", 0.6667, 0.8333, 0.3822], ["Ga", 0.5, 0.0, 0.3822], ["Ga", 0.6667, 0.3333, 0.3822], ["Ga", 0.8333, 0.6667, 0.3822], ["Ga", 0.8333, 0.1667, 0.3822], ["N", 0.1667, 0.6667, 0.3684], ["N", 0.3333, 1.0, 0.3684], ["N", 0.1667, 0.1667, 0.3684], ["N", 0.3333, 0.5, 0.3684], ["N", 0.5, 0.8333, 0.3684], ["N", 0.5, 0.3333, 0.3684], ["N", 0.6667, 0.6667, 0.3684], ["N", 0.8333, 1.0, 0.3684], ["N", 0.6667, 0.1667, 0.3684], ["N", 0.8333, 0.5, 0.3684], ["N", 0.0, 0.8333, 0.3684], ["N", 1.0, 0.3333, 0.3684], ["H", 0.3333, 1.0, 0.3463], ["H", 0.1667, 0.1667, 0.3463], ["H", 0.3333, 0.5, 0.3463], ["H", 0.5, 0.8333, 0.3463], ["H", 0.6667, 0.6667, 0.3463], ["H", 0.6667, 0.1667, 0.3463], ["H", 0.8333, 0.5, 0.3463], ["H", 0.0, 0.8333, 0.3463], ["H", 1.0, 0.3333, 0.3463], ["Ga", 0.9982, 0.4978, 0.001], ["Ga", 0.1584, 0.8235, 0.998], ["Ga", 0.0037, 0.0049, 0.9993], ["Ga", 0.1731, 0.3368, 0.9991], ["Ga", 0.3361, 0.6664, 0.0029], ["Ga", 0.3327, 0.1642, 0.001], ["Ga", 0.5002, 0.5003, 0.9969], ["Ga", 0.6686, 0.8368, 0.0026], ["Ga", 0.4977, 0.9958, 0.9996], ["Ga", 0.6668, 0.3327, 0.004], ["Ga", 0.8334, 0.6643, 0.9966], ["Ga", 0.8344, 0.167, 0.0008], ["N", 0.1658, 0.6623, 0.0139], ["N", 0.3292, 0.9917, 0.0126], ["N", 0.1691, 0.1695, 0.0144], ["N", 0.3382, 0.5006, 0.0143], ["N", 0.5017, 0.8358, 0.0154], ["N", 0.4996, 0.3348, 0.0137], ["N", 0.6679, 0.6668, 0.0124], ["N", 0.836, 0.003, 0.0142], ["N", 0.6642, 0.1608, 0.0143], ["N", 0.8352, 0.5013, 0.0149], ["N", 0.9983, 0.8341, 0.0125], ["N", 0.0028, 0.3334, 0.0132], ["Ga", 0.1663, 0.6665, 0.0563], ["Ga", 0.3324, 0.9981, 0.0555], ["Ga", 0.1666, 0.1671, 0.0561], ["Ga", 0.3344, 0.4993, 0.0561], ["Ga", 0.5004, 0.8343, 0.057], ["Ga", 0.4991, 0.3343, 0.0561], ["Ga", 0.667, 0.6655, 0.0552], ["Ga", 0.8345, 0.0007, 0.0564], ["Ga", 0.666, 0.1648, 0.0566], ["Ga", 0.8343, 0.5017, 0.0566], ["Ga", 0.9994, 0.8333, 0.0551], ["Ga", 0.0012, 0.3337, 0.0559], ["N", 0.0, 0.5, 0.07], ["N", 0.1667, 0.8333, 0.07], ["N", 0.0, 0.0, 0.07], ["N", 0.1667, 0.3333, 0.07], ["N", 0.3333, 0.6667, 0.07], ["N", 0.3333, 0.1667, 0.07], ["N", 0.5, 0.5, 0.07], ["N", 0.6667, 0.8333, 0.07], ["N", 0.5, 0.0, 0.07], ["N", 0.6667, 0.3333, 0.07], ["N", 0.8333, 0.6667, 0.07], ["N", 0.8333, 0.1667, 0.07], ["Ga", 0.0, 0.5, 0.1124], ["Ga", 0.1667, 0.8333, 0.1124], ["Ga", 0.0, 0.0, 0.1124], ["Ga", 0.1667, 0.3333, 0.1124], ["Ga", 0.3333, 0.6667, 0.1124], ["Ga", 0.3333, 0.1667, 0.1124], ["Ga", 0.5, 0.5, 0.1124], ["Ga", 0.6667, 0.8333, 0.1124], ["Ga", 0.5, 0.0, 0.1124], ["Ga", 0.6667, 0.3333, 0.1124], ["Ga", 0.8333, 0.6667, 0.1124], ["Ga", 0.8333, 0.1667, 0.1124], ["N", 0.1667, 0.6667, 0.1262], ["N", 0.3333, 1.0, 0.1262], ["N", 0.1667, 0.1667, 0.1262], ["N", 0.3333, 0.5, 0.1262], ["N", 0.5, 0.8333, 0.1262], ["N", 0.5, 0.3333, 0.1262], ["N", 0.6667, 0.6667, 0.1262], ["N", 0.8333, 1.0, 0.1262], ["N", 0.6667, 0.1667, 0.1262], ["N", 0.8333, 0.5, 0.1262], ["N", 0.0, 0.8333, 0.1262], ["N", 1.0, 0.3333, 0.1262], ["Ga", 0.1667, 0.6667, 0.1686], ["Ga", 0.3333, 1.0, 0.1686], ["Ga", 0.1667, 0.1667, 0.1686], ["Ga", 0.3333, 0.5, 0.1686], ["Ga", 0.5, 0.8333, 0.1686], ["Ga", 0.5, 0.3333, 0.1686], ["Ga", 0.6667, 0.6667, 0.1686], ["Ga", 0.8333, 1.0, 0.1686], ["Ga", 0.6667, 0.1667, 0.1686], ["Ga", 0.8333, 0.5, 0.1686], ["Ga", 0.0, 0.8333, 0.1686], ["Ga", 1.0, 0.3333, 0.1686], ["N", 0.0, 0.5, 0.1824], ["N", 0.1667, 0.8333, 0.1824], ["N", 0.0, 0.0, 0.1824], ["N", 0.1667, 0.3333, 0.1824], ["N", 0.3333, 0.6667, 0.1824], ["N", 0.3333, 0.1667, 0.1824], ["N", 0.5, 0.5, 0.1824], ["N", 0.6667, 0.8333, 0.1824], ["N", 0.5, 0.0, 0.1824], ["N", 0.6667, 0.3333, 0.1824], ["N", 0.8333, 0.6667, 0.1824], ["N", 0.8333, 0.1667, 0.1824], ["Ga", 0.0, 0.5, 0.2247], ["Ga", 0.1667, 0.8333, 0.2247], ["Ga", 0.0, 0.0, 0.2247], ["Ga", 0.1667, 0.3333, 0.2247], ["Ga", 0.3333, 0.6667, 0.2247], ["Ga", 0.3333, 0.1667, 0.2247], ["Ga", 0.5, 0.5, 0.2247], ["Ga", 0.6667, 0.8333, 0.2247], ["Ga", 0.5, 0.0, 0.2247], ["Ga", 0.6667, 0.3333, 0.2247], ["Ga", 0.8333, 0.6667, 0.2247], ["Ga", 0.8333, 0.1667, 0.2247], ["N", 0.1667, 0.6667, 0.2386], ["N", 0.3333, 1.0, 0.2386], ["N", 0.1667, 0.1667, 0.2386], ["N", 0.3333, 0.5, 0.2386], ["N", 0.5, 0.8333, 0.2386], ["N", 0.5, 0.3333, 0.2386], ["N", 0.6667, 0.6667, 0.2386], ["N", 0.8333, 1.0, 0.2386], ["N", 0.6667, 0.1667, 0.2386], ["N", 0.8333, 0.5, 0.2386], ["N", 0.0, 0.8333, 0.2386], ["N", 1.0, 0.3333, 0.2386], ["H", 0.3333, 1.0, 0.2607], ["H", 0.1667, 0.1667, 0.2607], ["H", 0.3333, 0.5, 0.2607], ["H", 0.5, 0.8333, 0.2607], ["H", 0.6667, 0.6667, 0.2607], ["H", 0.6667, 0.1667, 0.2607], ["H", 0.8333, 0.5, 0.2607], ["H", 0.0, 0.8333, 0.2607], ["H", 1.0, 0.3333, 0.2607], ["Sc", 0.1819, 0.1854, 0.9374], ["Sc", 0.5893, 0.9301, 0.8105], ["O", 0.3079, 0.9808, 0.6989], ["O", 0.9525, 0.8953, 0.6929], ["O", 0.3029, 0.1324, 0.8614], ["O", 0.7911, 0.8995, 0.7357], ["O", 0.8017, 0.6494, 0.812], ["O", 0.684, 0.0607, 0.7781], ["O", 0.4835, 0.9608, 0.9571], ["O", 0.0252, 0.1643, 0.91], ["Sc", 0.1803, 0.6136, 0.8168], ["Sc", 0.3581, 0.7659, 0.883], ["O", 0.1261, 0.7345, 0.7962], ["Si", 0.9765, 0.6409, 0.9435], ["O", 0.8287, 0.4886, 0.7036], ["O", 0.4766, 0.0404, 0.818], ["Sc", 0.6714, 0.8553, 0.8818], ["O", 0.2095, 0.3622, 0.96], ["O", 0.3015, 0.1597, 0.6469], ["O", 0.9379, 0.9316, 0.8121], ["O", 0.9206, 0.2198, 0.7489], ["Sc", 0.3108, 0.9132, 0.7889], ["N", 0.8279, 0.6385, 0.9558], ["N", 0.6707, 0.5711, 0.9016], ["O", 0.7216, 0.4997, 0.7635], ["O", 0.0683, 0.0499, 0.7408], ["O", 0.5318, 0.5514, 0.7252], ["Sc", 0.3299, 0.835, 0.6702], ["O", 0.3798, 0.7646, 0.8054], ["O", 0.6621, 0.8633, 0.9621], ["O", 0.7633, 0.3213, 0.9162], ["Sc", 0.6278, 0.462, 0.7997], ["O", 0.9991, 0.51, 0.6473], ["O", 0.684, 0.3058, 0.8052], ["O", 0.7204, 0.1221, 0.8381], ["O", 0.6115, 0.2561, 0.8598], ["O", 0.488, 0.4962, 0.6477], ["Sc", 0.4684, 0.6074, 0.8217], ["O", 0.464, 0.78, 0.7011], ["N", 0.9863, 0.626, 0.9072], ["Si", 0.6139, 0.1811, 0.8292], ["Sc", 0.7382, 0.5903, 0.7259], ["O", 0.6785, 0.3153, 0.9648], ["O", 0.2596, 0.3674, 0.9016], ["O", 0.2646, 0.4838, 0.8263], ["O", 0.8243, 0.1714, 0.6428], ["Si", 0.0796, 0.555, 0.8915], ["O", 0.7815, 0.7886, 0.8563], ["O", 0.8358, 0.1938, 0.9596], ["Sc", 0.7881, 0.2295, 0.8788], ["O", 0.1429, 0.1774, 0.6897], ["O", 0.7246, 0.6801, 0.6871], ["O", 0.5145, 0.5114, 0.9562], ["Sc", 0.1153, 0.0583, 0.8321], ["N", 0.1863, 0.654, 0.7045], ["O", 0.1634, 0.6448, 0.8612], ["Si", 0.814, 0.3218, 0.9485], ["O", 0.3649, 0.8578, 0.7437], ["Si", 0.4094, 0.0122, 0.727], ["Sc", 0.8767, 0.7316, 0.8872], ["Sc", 0.4744, 0.3254, 0.8701], ["O", 0.516, 0.4626, 0.8375], ["O", 0.4767, 0.2556, 0.9118], ["Sc", 0.1616, 0.0047, 0.6731], ["O", 0.9711, 0.9785, 0.6462], ["O", 0.6575, 0.7853, 0.8087], ["O", 0.3791, 0.6863, 0.9641], ["Sc", 0.8555, 0.2846, 0.7828], ["Si", 0.1307, 0.3226, 0.8226], ["O", 0.3221, 0.4858, 0.6897], ["Si", 0.334, 0.713, 0.7245], ["Si", 0.9337, 0.8966, 0.7303], ["O", 0.8234, 0.8571, 0.9122], ["O", 0.324, 0.6757, 0.6467], ["Si", 0.4118, 0.503, 0.7498], ["O", 0.741, 0.0508, 0.8982], ["O", 0.5054, 0.7809, 0.8555], ["Sc", 0.858, 0.0374, 0.932], ["Sc", 0.331, 0.5238, 0.9318], ["O", 0.1832, 0.8586, 0.648], ["O", 0.0067, 0.0497, 0.9611], ["Sc", 0.0934, 0.2513, 0.7266], ["Sc", 0.6689, 0.14, 0.6713], ["Sc", 0.309, 0.3325, 0.6659], ["O", 0.9547, 0.4812, 0.7642], ["O", 0.8012, 0.0952, 0.6943], ["Sc", 0.1676, 0.5094, 0.6708], ["O", 0.0307, 0.355, 0.6986], ["N", 0.9279, 0.7515, 0.7426], ["Sc", 0.9627, 0.1602, 0.6683], ["O", 0.2859, 0.3385, 0.7463], ["N", 0.5093, 0.7625, 0.915], ["Si", 0.0992, 0.292, 0.8856], ["O", 0.3372, 0.938, 0.8913], ["O", 0.5057, 0.9936, 0.6487], ["N", 0.0053, 0.3793, 0.8861], ["O", 0.0771, 0.894, 0.8666], ["Sc", 0.8303, 0.5122, 0.6622], ["O", 0.0191, 0.3697, 0.8111], ["O", 0.2048, 0.037, 0.9144], ["O", 0.1621, 0.2272, 0.8002], ["Sc", 0.3906, 0.0712, 0.9308], ["Sc", 0.5219, 0.6426, 0.6819], ["Si", 0.5055, 0.8257, 0.9478], ["Sc", 0.9304, 0.6489, 0.7775], ["Sc", 0.2304, 0.1427, 0.7687], ["O", 0.2242, 0.6046, 0.911], ["Sc", 0.9959, 0.4968, 0.7223], ["O", 0.6807, 0.3227, 0.649], ["O", 0.2232, 0.024, 0.801], ["O", 0.1167, 0.7585, 0.9603], ["Si", 0.8002, 0.793, 0.8209], ["Si", 0.2262, 0.9927, 0.8818], ["O", 0.1474, 0.3334, 0.6445], ["Sc", 0.6344, 0.4209, 0.9298], ["O", 0.5701, 0.084, 0.7156], ["O", 0.3252, 0.1502, 0.962], ["N", 0.0928, 0.225, 0.8528], ["O", 0.3718, 0.083, 0.7537], ["Sc", 0.7352, 0.0424, 0.7361], ["O", 0.3409, 0.6042, 0.7478], ["O", 0.8662, 0.7021, 0.6445], ["O", 0.9548, 0.4762, 0.9588], ["Sc", 0.6806, 0.6908, 0.9357], ["O", 0.478, 0.5151, 0.7823], ["O", 0.6987, 0.8207, 0.6495], ["Si", 0.8335, 0.811, 0.6648]]}, "definitions": "The barrier for holes is the channel's valence edge less the insulator's, and that for electrons is the insulator's conduction edge less the channel's. By our own rule, the glass's valence edge passes over one filled level for every 20 anions, which in oxides usually puts it 0.2 to 0.7 eV under the highest, and with nitrogen can put it further. Its conduction edge passes over up to as many empty levels that are spread over fewer than ten atoms.", "run_times": ["r²SCAN and HSE06 on the channel's crystal (4 atoms): 11 s on 16 vCPUs (Intel Xeon).", "melt, quench and vibrations of the glass with PET-MAD, 6 runs (113 atoms): 1,718 to 2,060 s each on 4 vCPUs (AMD EPYC).", "r²SCAN relaxation of the glass in the DFT code, 6 runs (113 atoms): 241 to 870 s each on 16 vCPUs (Intel Xeon).", "levels of the glass in the DFT code, once with HSE06 and twice with dielectric-dependent PBE0, 6 runs (113 atoms): 326 to 711 s each on 16 vCPUs (AMD EPYC, Intel Xeon).", "melt and quench of the insulator on the channel with PET-MAD, 10 runs (295 atoms): 1,313 to 1,963 s each on 16 vCPUs (AMD EPYC).", "r²SCAN relaxation of the stack in the DFT code, 10 runs (385 atoms): 329 to 1,426 s each on 16 vCPUs (AMD EPYC, Intel Xeon)."]}